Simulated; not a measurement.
{"formula": "Ba3CaBi2O9", "space_group": "P-3m1", "property": "band gap under pressure", "method": {"name": "r²SCAN, from cells of slightly less and more volume with the shape and atoms relaxed, at 0 K", "program": "dft", "known_error": "In our tests of r²SCAN on nine mostly stiff crystals without moments, the gap's dE/d ln V was on average 1.0 eV from the measured one and its dE/dP 7 meV per GPa, though a soft crystal's error per GPa can be many times that."}, "notes": ["The slopes leave out spin–orbit coupling, which can change them."], "caution": "The crystal's structure or ground state is in some doubt; see the notes after the results.", "values": {"gap_slope_with_pressure_meV_per_GPa": 53.0, "gap_slope_with_log_volume_eV": -5.86, "least_direct_gap_slope_with_log_volume_eV": -5.0, "hydrostatic_bulk_modulus_GPa": 111}, "structure": {"cell": {"a": 6.065, "c": 7.454}, "sites": [["Ba", "1a", 0, 0, 0], ["Ba", "2d", "1/3", "2/3", 0.3392], ["Ca", "1b", 0, 0, 0.5], ["Bi", "2d", "1/3", "2/3", 0.8301], ["O", "3e", 0.5, 0, 0], ["O", "6i", 0.1716, 0.8284, 0.6794]], "relaxed_in": "r²SCAN", "starting_structure": "a calculated one from the Alexandria database"}, "ground_state": {"method": "r²SCAN", "program": "dft", "energy_above_hull_meV_per_atom": 7, "band_gap_eV": 0.54, "band_gap_with_spin_orbit_eV": 0.54, "magnetic_order": "none"}, "notes_on_the_results": {"notes": ["With 2% less and more volume (steps of 0.02 in ln V), and the shape and atoms relaxed, the pressure changes by +2.32 and −2.10 GPa, which is a bulk modulus of 111 GPa. Each 1% of volume changes a by 0.33% and c by 0.33%.", "The r²SCAN gap changes by +121 meV when squeezed and by −113 meV when stretched, so dE/d ln V is −5.86 eV and dE/dP is 53.0 meV per GPa.", "The least direct gap changes by +103 meV when squeezed and by −97 meV when stretched, so its dE/d ln V is −5.00 eV and its dE/dP is 45.2 meV per GPa.", "The remaining notes are on the crystal's structure and ground state.", "The crystal lies 7 meV per atom above another structure of this formula, one from the Materials Project in space group Immm.", "At its size, the gap in r²SCAN is typically 20 to 40% too narrow, by our tests, and can be under half the real one."]}, "run_times": {"this_property": ["r²SCAN relaxation in a fixed cell, 5 runs (15 atoms, 144 k-points): from 8 s (2 steps) to 13 s (6 steps) on 16 vCPUs (AMD EPYC), summing to 55 s.", "r²SCAN single point with band energies, 3 runs (15 atoms, bands at 35 k-points): from 14 s to 15 s (both of those: 5×5×5 k-mesh) on 4 vCPUs (AMD EPYC), summing to 43 s.", "Together these used 18 vCPU-minutes."]}}